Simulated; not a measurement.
{"formula": "C7H11Cl3O", "space_group": "P-1", "property": "spin–orbit splittings at the band edges", "method": {"name": "r²SCAN with spin–orbit coupling", "program": "dft", "known_error": "In our tests on 11 semiconductors with no atom heavier than tellurium, r²SCAN's split-off energies were typically 5% under the measured ones (in Carrier and Wei, arXiv:cond-mat/0403409), while its gaps are usually too narrow, and its spin splittings have had only one test against measurement (Sakano et al., arXiv:1205.3005)."}, "notes": ["The bands, and so the gap, were made self-consistent with spin–orbit coupling, with no atom moved.", "The crystal has an inversion, which with time reversal keeps every level twofold, so no band's spins are split.", "Coordinates of k are in the reciprocal axes of the conventional cell.", "The remaining notes are on the crystal's structure and ground state.", "In a crystal of molecules, the gap in r²SCAN+rVV10 was typically 35 to 45% narrower than by G₀W₀ in our tests."], "values": {"r²SCAN_gap_without_the_coupling_eV": 3.62, "r²SCAN_gap_with_the_coupling_eV": 3.62, "valence_top_at": "zone-boundary point k = (−0.5, 0.5, 0.5)", "conduction_bottom_at": "near k = (0.38, −0.33, 0.13)", "valence_spin_splitting_meV": 0, "valence_spin_splitting_coefficient_α_eV_Å": 0, "conduction_spin_splitting_meV": 0, "conduction_spin_splitting_coefficient_α_eV_Å": 0}, "structure": {"cell": {"a": 5.904, "b": 8.785, "c": 9.393, "alpha": 98, "beta": 100.53, "gamma": 99.05}, "sites": [["C", "2i", -0.0018, 0.3777, 0.3073], ["C", "2i", 0.0265, 0.6485, 0.8591], ["C", "2i", 0.0393, 0.1949, 0.0857], ["C", "2i", 0.2477, 0.3746, 0.3838], ["C", "2i", 0.2766, 0.1785, 0.1659], ["C", "2i", 0.3248, 0.2217, 0.3305], ["C", "2i", 0.4576, 0.1812, 0.7846], ["H", "2i", 0.0481, 0.5101, 0.6548], ["H", "2i", 0.0341, 0.1769, 0.9679], ["H", "2i", 0.0895, 0.8995, 0.8932], ["H", "2i", 0.0874, 0.4472, 0.1104], ["H", "2i", 0.1254, 0.7136, 0.6635], ["H", "2i", 0.2065, 0.6484, 0.9141], ["H", "2i", 0.2227, 0.1256, 0.3682], ["H", "2i", 0.2646, 0.3894, 0.503], ["H", "2i", 0.3669, 0.4732, 0.3621], ["H", "2i", 0.4874, 0.1246, 0.8806], ["H", "2i", 0.5092, 0.2231, 0.3753], ["O", "2i", 0.42, 0.129, 0.1019], ["Cl", "2i", 0.2215, 0.0584, 0.6534], ["Cl", "2i", 0.2853, 0.7941, 0.2879], ["Cl", "2i", 0.3825, 0.3645, 0.8399]], "relaxed_in": "r²SCAN+rVV10", "starting_structure": "a measured one from the Crystallography Open Database"}, "ground_state": {"method": "r²SCAN+rVV10", "program": "dft", "energy_above_hull_meV_per_atom": 155, "magnetic_order": "none"}, "notes_on_the_results": {"notes": ["Without the coupling, neither edge is a threefold level that lies clear of the other bands, so no split-off energy is given.", "The remaining notes are on the crystal's structure and ground state.", "Its volume ends 8% smaller than in the measured structure from which it began. The calculation leaves out thermal and zero-point expansion."]}, "run_times": {"this_property": ["r²SCAN single point, 2 runs (44 atoms): 4 s (24 k-points) and 16 s (96 k-points) on 16 vCPUs.", "r²SCAN single point with band energies, 2 runs (44 atoms, 24 k-points): 12 s (bands at 37 k-points) and 19 s (bands at 68 k-points) on 16 vCPUs (Intel Xeon).", "r²SCAN+SOC single point with band energies (44 atoms, 24 k-points, with a search for the band edges over many further k-points): 47 s on 16 vCPUs (Intel Xeon).", "Together these used 26 vCPU-minutes."]}}